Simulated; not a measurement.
{"property": "formation energy and charge levels of a defect in a 2D semiconductor or insulator", "host": "monolayer MoSe₂ (2H)", "formula": "MoSe2", "defect": "Sc on a site of Mo", "symbol": "Sc_Mo", "series": ["Atoms on a site of Mo, in monolayer MoSe₂, with what is put in changing", "Monolayers with Sc on the site of a cation, with the host changing"], "method": "Plane-wave PAW DFT in our DFT code, on a free-standing monolayer that repeats only in its plane, with no symmetry and no vibrations. r²SCAN+rVV10 made 60 rough relaxations in a cell of 48 sites at one k-point, from different sites, remade bonds, random moves and net spins, and from the lowest neutral shapes among 120 relaxations in the learned potential PET-MAD and in another. r²SCAN+rVV10 relaxed the lowest few at each charge in the main cell of 108 sites at Γ, and HSE06, which has no dispersion here, relaxed the lowest few of those, and each charge's shape at the next. r²SCAN+rVV10 also tried HSE06's lowest. rev-vdW-DF2 relaxed only r²SCAN+rVV10's lowest, or failing that HSE06's. Each of these three functionals has its own lattice, which is held. Forces were brought under 0.025 eV/Å. The charges from −2 to +2 were tried. The screened hybrid is a single point on HSE06's structure. It is r²SCAN with a share of exact exchange that follows the sheet's calculated screening, from 6% at short range to 100% at long range. Spin–orbit coupling is only in the values that name it, which are single points with any moment along the normal. Each listed charge's lowest state in the main cell was tested by our DFT code's search for lower electronic states. A charged cell is corrected to a lone defect by our own form of the dielectric-slab correction (after Komsa and others, Phys. Rev. X 4, 031044), with r²SCAN+rVV10's static polarisabilities and the far atoms' potentials.", "lab_check_and_known_error": "This kind missed its lab check for levels, sites and ionisation energies, and passed it for the type of doping. The levels were measured by tunnelling in Mo and W dichalcogenides on substrates, while these sheets are free, and are themselves uncertain by 0.1 to 0.35 eV. With spin–orbit shifts added, HSE06's one-electron levels missed 21 measured depths by 0.30 eV on average (14% of the gap, against a mark of 10%), mostly by being shallower, and ordered 87% of clearly different pairs rightly. Its charge transition levels missed 12 by 0.29 eV (15%), the screened hybrid's by 0.27 (14%), and both ordered only 55% rightly. HSE06 had the measured type of doping in 24 of 26 cases, and the site, shape or spin in 10 of 14, some of them measured on thicker crystals, and two hosts' ionisation energies missed by 3% on average. Before doubtful measurements were set aside those were 25 of 29, 10 of 15 and, for three hosts, 6%. No formation energy was checked against a measurement. In r²SCAN+rVV10, and mostly in Mo and W dichalcogenides, a cell about twice as large moved formation energies and levels by 0.02 eV on average (under 1% of the mean energy or gap), though a shallow carrier's can move by 0.2. In that functional VASP repeated 49 formation energies to 0.02 eV on average (0.7% of their mean size), and 99 levels to under 0.01 eV (0.3% of the gap). In 59 cases from across this kind, a search with three times the starts found an HSE06 state that was over 0.1 eV lower (4% of a typical gap) at 10 of 195 charges, by up to 0.85 eV, though at none in a Mo or W dichalcogenide.", "definitions": "A defect counts as named while its guests stay near their sites and no other atom leaves its own by most of a bond. Other defects of the same atoms, such as swaps, weren't searched in full. Charge transition levels are thermodynamic, between the lowest shapes and spins found at each charge, and include the weakly screened energy of charging a sheet in vacuum. Of the band gaps, only the screened hybrid's and G₀W₀'s have that energy too, so a level just beyond another method's edge (a negative depth) can be inside a free sheet's gap. The screened hybrid's depths can be a few tenths of an eV too large, as its gap is mostly wider than G₀W₀'s and lacks spin–orbit coupling. A substrate or a dielectric would narrow the gap, and make donors and acceptors shallower. A carrier spreads over the cell if its mean weight on the outer half of the atoms is over 60% of that on all. A charge that is only such a carrier isn't counted, and a method that doesn't hold a charge has no value for its levels. A defect that is positive at mid-gap acts as a donor, and one that is negative as an acceptor, while a neutral one may still be a deep trap. There two charges are given where a level lies within 0.1 eV, and a neutral defect's spread carrier counts as given up. The screening length is 2π times the in-plane polarisability. One-electron levels are Kohn–Sham eigenvalues above that method's valence band, aligned by the far atoms with no charge correction. They're among the ten bands on either side of the last filled one, less those that spread over the cell. Without spin or spin–orbit coupling each holds two electrons. HSE06's solid reservoirs have r²SCAN+rVV10's cells, which are scaled to its own minimum unless they hold layers, chains or molecules. In a limit that is rich in one of the host's elements, the monolayer sets the other's, and no further compound is considered. A method in which the monolayer is unstable against its elements has no such limits. Heights count from the bent sheet, and nearest atoms are in Å from the defect's middle, with z along the normal. Moments are Hirshfeld's. A small v is a vacancy.", "notes": ["Sc_Mo(+1) has another spin within 0.05 eV in HSE06, so its spin is undecided.", "Sc_Mo(+1) has opposed moments in HSE06, which favours them, so it may be a broken-symmetry stand-in for the true spin state. Its largest moment is 0.4 μB there, and 0.3 in r²SCAN+rVV10.", "Sc_Mo(0) has another spin within 0.05 eV in HSE06, so its spin is undecided.", "Sc_Mo(-1) is counted, in r²SCAN+rVV10 and the runs that start from it, with a net spin of 0 μB.", "Sc_Mo(-1) has another spin within 0.05 eV in HSE06, so its spin is undecided.", "In r²SCAN+rVV10 the level to the charge +2 lies well inside the valence band, and isn't listed."], "host_values": {"lattice_constants_Å": {"HSE06": [3.281], "r²SCAN+rVV10": [3.304], "rev-vdW-DF2": [3.304]}, "bonds_in_HSE06_Å": {"Mo–Se": [2.51]}, "band_gap_eV": {"HSE06": 1.98, "screened hybrid": 2.44, "r²SCAN+rVV10": 1.57, "rev-vdW-DF2": 1.49, "r²SCAN+rVV10 with spin–orbit coupling": 1.46, "G₀W₀ from r²SCAN, on HSE06's structure": 2.18}, "valence_band_from_the_vacuum_eV": {"HSE06": -5.72, "screened hybrid": -5.99, "r²SCAN+rVV10": -5.58, "rev-vdW-DF2": -5.53, "r²SCAN+rVV10 with spin–orbit coupling": -5.48}, "static_screening_length_in_r²SCAN+rVV10_Å": 49.5, "carriers_trapped_by_the_perfect_sheet": {"about": "In the same cells and methods, the sheet with no defect was searched for a pair of holes or of electrons that traps itself, from joined atoms and broken bonds, and in HSE06 for a single carrier, from a few distortions. A positive depth means that they are lower trapped than in the band, and a negative one that the state is metastable. No barrier to trapping was calculated, and none of this was checked against a measurement.", "states": [{"carriers": "an electron", "structure_in_HSE06": "No bond is made or broken. The largest moment is 0.53 μB, on Mo.", "transition": "(0/-1)", "below_the_conduction_band_eV": {"HSE06": -0.29, "screened hybrid": -0.07}}]}, "formation_energy_eV_per_formula_unit": {"HSE06": -2.31, "r²SCAN+rVV10": -2.05, "rev-vdW-DF2": -1.85}}, "formation_energy_when_neutral_eV": {"from hcp Sc and bcc Mo": {"HSE06": 0.04, "r²SCAN+rVV10": -0.24, "rev-vdW-DF2": 0.05}, "on the two limits": "They are lower bounds, since a guest's own compounds with the host's elements may form first, which can raise them by several eV.", "Mo-rich, with Sc from hcp Sc": {"HSE06": 0.04, "r²SCAN+rVV10": -0.24, "rev-vdW-DF2": 0.05}, "Se-rich, with Sc from hcp Sc": {"HSE06": -2.27, "r²SCAN+rVV10": -2.29, "rev-vdW-DF2": -1.8}}, "charge_with_the_Fermi_level_at_mid_gap": {"HSE06": "0 or -1", "screened hybrid": "0 or -1", "r²SCAN+rVV10": "0 or -1", "rev-vdW-DF2": "-1"}, "charges_stable_within_the_gap": {"HSE06": [0, -1, -2], "screened hybrid": [1, 0, -1, -2]}, "charge_transition_levels": [{"transition": "(+1/0)", "from_the_vacuum_eV": {"HSE06": -5.83, "screened hybrid": -5.82, "r²SCAN+rVV10": -5.77, "rev-vdW-DF2": -5.71, "r²SCAN+rVV10 with spin–orbit coupling": -5.73}, "above_the_valence_band_eV": {"HSE06": -0.1, "screened hybrid": 0.16, "r²SCAN+rVV10": -0.19, "rev-vdW-DF2": -0.18, "r²SCAN+rVV10 with spin–orbit coupling": -0.25}, "below_the_conduction_band_eV": {"HSE06": 2.08, "screened hybrid": 2.27, "r²SCAN+rVV10": 1.76, "rev-vdW-DF2": 1.67, "r²SCAN+rVV10 with spin–orbit coupling": 1.71}}, {"transition": "(0/-1)", "caution": "Some of these results are doubtful; see the notes after them.", "from_the_vacuum_eV": {"HSE06": -4.79, "screened hybrid": -4.8, "r²SCAN+rVV10": -4.84, "rev-vdW-DF2": -4.9, "r²SCAN+rVV10 with spin–orbit coupling": -4.83}, "above_the_valence_band_eV": {"HSE06": 0.94, "screened hybrid": 1.18, "r²SCAN+rVV10": 0.74, "rev-vdW-DF2": 0.64, "r²SCAN+rVV10 with spin–orbit coupling": 0.65}, "below_the_conduction_band_eV": {"HSE06": 1.04, "screened hybrid": 1.25, "r²SCAN+rVV10": 0.83, "rev-vdW-DF2": 0.86, "r²SCAN+rVV10 with spin–orbit coupling": 0.81}, "notes_on_the_results": {"caution": ["At the charge -1, r²SCAN+rVV10 has another shape or spin than HSE06, and rev-vdW-DF2 starts from that."]}}, {"transition": "(-1/-2)", "caution": "Some of these results are doubtful; see the notes after them.", "from_the_vacuum_eV": {"HSE06": -3.94, "screened hybrid": -3.96, "r²SCAN+rVV10": -3.97, "rev-vdW-DF2": -4.05, "r²SCAN+rVV10 with spin–orbit coupling": -3.96}, "above_the_valence_band_eV": {"HSE06": 1.78, "screened hybrid": 2.03, "r²SCAN+rVV10": 1.61, "rev-vdW-DF2": 1.48, "r²SCAN+rVV10 with spin–orbit coupling": 1.52}, "below_the_conduction_band_eV": {"HSE06": 0.19, "screened hybrid": 0.41, "r²SCAN+rVV10": -0.04, "rev-vdW-DF2": 0.01, "r²SCAN+rVV10 with spin–orbit coupling": -0.06}, "notes_on_the_results": {"caution": ["At the charge -1, r²SCAN+rVV10 has another shape or spin than HSE06, and rev-vdW-DF2 starts from that."]}}], "agreement_of_the_methods": "HSE06, r²SCAN+rVV10 and rev-vdW-DF2 disagree on the sign of the formation energy from the elements, and span 0.29 eV, or 121% of the largest. HSE06, screened hybrid, r²SCAN+rVV10 and rev-vdW-DF2 agree on its charge at mid-gap, though a level lies close to there. From the vacuum, the 4 functionals' (+1/0) levels span 0.12 eV, or 6% of HSE06's gap. From the vacuum, the 4 functionals' (0/-1) levels span 0.11 eV, or 6% of HSE06's gap. From the vacuum, the 4 functionals' (-1/-2) levels span 0.11 eV, or 6% of HSE06's gap.", "states": [{"charge": 1, "method": "HSE06", "net_spin_μB": 0, "structure": "One Sc lies on a site of Mo, with 6 Se at 2.61 (×2) and 2.64 (×4) Å and 6 Mo at 3.35 (×2), 3.40 (×2) and 3.45 (×2) Å.", "largest_moments_μB": ["Mo 0.42", "Mo -0.42", "Mo -0.38", "Mo 0.38"], "Bader_charges_e": ["Sc +1.69"], "one_electron_levels_in_the_gap_eV": {"HSE06": ["0.53: up, empty, 63% on Mo, 31% on Se, 6% on Sc", "0.86: up, empty, 61% on Mo, 30% on Se, 9% on Sc", "1.76: up, empty, 73% on Mo, 26% on Se", "0.53: down, empty, 63% on Mo, 31% on Se, 6% on Sc", "0.86: down, empty, 61% on Mo, 30% on Se, 9% on Sc", "1.76: down, empty, 73% on Mo, 26% on Se"], "r²SCAN+rVV10 with spin–orbit coupling": ["0.15 (×2): empty", "0.38 (×2): empty", "1.32 (×2): empty"]}, "charge_correction_eV": 0.68, "nearest_atoms": ["Sc 0.00 0.00 0.00", "Se 1.73 -1.00 1.68", "Se 1.73 -1.00 -1.68", "Se -0.03 2.06 1.65", "Se -1.80 -1.01 1.65", "Se -1.80 -1.00 -1.65", "Se -0.03 2.06 -1.65", "Mo 3.35 -0.02 0.00", "Mo 1.69 -2.89 0.00", "Mo 1.65 2.97 0.00", "Mo -1.75 -2.91 0.00", "Mo -3.44 -0.07 0.00", "Mo -1.66 3.02 0.00"], "next_states_found": [{"higher_by_eV": {"HSE06": 0.0}, "net_spin_μB": 2, "structure": "One Sc lies on a site of Mo, with 6 Se at 2.61 (×2) and 2.64 (×4) Å and 6 Mo at 3.35 (×2), 3.40 (×2) and 3.45 (×2) Å."}]}, {"charge": 0, "method": "HSE06", "net_spin_μB": 3, "structure": "One Sc lies on a site of Mo, with 6 Se at 2.63 Å and 6 Mo at 3.39 Å.", "largest_moments_μB": ["Mo 0.43", "Mo 0.43", "Mo 0.43", "Mo 0.43", "Mo 0.43", "Mo 0.43", "Sc 0.21"], "Bader_charges_e": ["Sc +1.68"], "one_electron_levels_in_the_gap_eV": {"HSE06": ["1.56: up, empty, 74% on Mo, 26% on Se", "0.93 (×2): down, empty, 64% on Mo, 28% on Se, 8% on Sc", "1.18: down, empty, 58% on Mo, 33% on Se, 9% on Sc"], "r²SCAN+rVV10 with spin–orbit coupling": ["0.39: empty", "0.47: empty", "0.65: empty", "1.17: empty"]}, "nearest_atoms": ["Sc 0.00 0.00 0.00", "Se 0.00 2.02 1.67", "Se -1.75 -1.01 1.67", "Se 0.00 2.03 -1.67", "Se 1.75 -1.01 -1.67", "Se -1.75 -1.01 -1.67", "Se 1.75 -1.01 1.67", "Mo -1.65 2.96 0.00", "Mo 1.73 -2.91 0.00", "Mo 3.38 -0.05 0.00", "Mo -3.39 -0.05 0.00", "Mo 1.65 2.96 0.00", "Mo -1.73 -2.91 0.00"], "next_states_found": [{"higher_by_eV": {"HSE06": 0.02}, "net_spin_μB": 1, "structure": "One Sc lies on a site of Mo, with 6 Se at 2.63 Å and 6 Mo at 3.38 Å. Its moments are opposed (a broken-symmetry state), so this isn't a true gap between multiplets."}]}, {"charge": -1, "method": "HSE06", "net_spin_μB": 2, "structure": "One Sc lies on a site of Mo, with 6 Se at 2.61 (×4) and 2.64 (×2) Å and 6 Mo at 3.32 (×2), 3.37 (×2) and 3.42 (×2) Å.", "largest_moments_μB": ["Mo 0.48", "Mo 0.48", "Mo 0.36", "Mo 0.35", "Sc 0.13"], "Bader_charges_e": ["Sc +1.67"], "one_electron_levels_in_the_gap_eV": {"HSE06": ["0.11: up, filled, 64% on Mo, 31% on Se, 5% on Sc", "0.15: up, filled, 66% on Mo, 31% on Se", "0.29: up, filled, 62% on Mo, 31% on Se, 8% on Sc", "1.77: up, empty, 72% on Mo, 28% on Se", "0.32: down, filled, 64% on Mo, 29% on Se, 7% on Sc", "1.10: down, empty, 62% on Mo, 30% on Se, 7% on Sc", "1.20: down, empty, 59% on Mo, 33% on Se, 8% on Sc"], "r²SCAN+rVV10 with spin–orbit coupling": ["0.10 (×2): filled", "0.20: filled", "0.28: filled", "0.59: empty", "0.65: empty"]}, "charge_correction_eV": 0.74, "nearest_atoms": ["Sc 0.00 0.00 0.00", "Se 1.72 -1.02 1.68", "Se 1.72 -1.02 -1.68", "Se -0.03 2.00 1.68", "Se -0.03 2.00 -1.68", "Se -1.78 -1.03 1.67", "Se -1.78 -1.03 -1.67", "Mo 3.32 0.01 0.00", "Mo 1.66 2.87 0.00", "Mo 1.72 -2.90 0.00", "Mo -1.65 2.94 0.00", "Mo -3.42 -0.07 0.00", "Mo -1.77 -2.92 0.00"], "next_states_found": [{"higher_by_eV": {"HSE06": 0.0}, "net_spin_μB": 0, "structure": "One Sc lies on a site of Mo, with 6 Se at 2.62 (×4) and 2.64 (×2) Å and 6 Mo at 3.33 (×2), 3.37 (×2) and 3.41 (×2) Å. Its moments are opposed (a broken-symmetry state), so this isn't a true gap between multiplets."}]}, {"charge": -2, "method": "HSE06", "net_spin_μB": 1, "structure": "One Sc lies on a site of Mo, with 6 Se at 2.59 (×2) and 2.63 (×4) Å and 6 Mo at 3.31 (×2), 3.36 (×2) and 3.42 (×2) Å.", "largest_moments_μB": ["Mo 0.42", "Mo 0.41", "Mo 0.07", "Mo 0.07", "Sc 0.06", "Mo -0.06", "Mo -0.06"], "Bader_charges_e": ["Sc +1.66"], "one_electron_levels_in_the_gap_eV": {"HSE06": ["0.31: up, filled, 58% on Mo, 37% on Se, 5% on Sc", "0.38: up, filled, 66% on Mo, 29% on Se, 6% on Sc", "0.56: up, filled, 58% on Mo, 34% on Se, 8% on Sc", "1.96: up, empty, 72% on Mo, 27% on Se", "0.45: down, filled, 63% on Mo, 31% on Se, 7% on Sc", "0.54: down, filled, 59% on Mo, 33% on Se, 8% on Sc", "1.29: down, empty, 60% on Mo, 33% on Se, 7% on Sc"], "r²SCAN+rVV10 with spin–orbit coupling": ["0.24: filled", "0.34: filled", "0.40: filled", "0.50 (×2): filled", "0.77: empty"]}, "charge_correction_eV": 2.95, "nearest_atoms": ["Sc 0.00 0.00 0.00", "Se 1.69 -0.98 1.70", "Se 1.69 -0.98 -1.70", "Se -1.78 -0.99 -1.67", "Se -0.04 2.03 -1.67", "Se -0.04 2.03 1.67", "Se -1.78 -0.99 1.67", "Mo 1.64 -2.87 0.00", "Mo 3.31 0.02 0.00", "Mo 1.64 2.93 0.00", "Mo -1.72 -2.89 0.00", "Mo -3.42 -0.05 0.00", "Mo -1.66 2.98 0.00"]}], "run_times": ["r²SCAN+rVV10 single point in our DFT code (48 atoms): 16 s on 4 vCPUs (AMD EPYC).", "r²SCAN+rVV10 rough relaxations of the search, up to eight in turn, in our DFT code, 16 runs (48 atoms): 30 to 2,134 s each on 4 vCPUs (AMD EPYC, Intel Xeon).", "relaxations with a learned potential, and not DFT (48 atoms): 3 s on one shared H100.", "relaxations with the learned potential PET-MAD, and not DFT (48 atoms): 64 s on 16 vCPUs (AMD EPYC).", "r²SCAN+rVV10 single point in our DFT code, 6 runs (108 atoms): 37 to 105 s each on 16 vCPUs (AMD EPYC).", "r²SCAN+rVV10 relaxation in our DFT code, 8 runs (108 atoms): 82 to 231 s each on 16 vCPUs (AMD EPYC, Intel Xeon).", "HSE06 single point in our DFT code (108 atoms): 18 s on one H200.", "HSE06 relaxation in our DFT code, 12 runs (108 atoms): 12 to 35 s each on one H200.", "HSE06 search for a lower electronic state in our DFT code, 4 runs (108 atoms): 41 to 55 s each on one H200.", "r²SCAN+rVV10 search for a lower electronic state in our DFT code, 6 runs (108 atoms): 206 to 3,466 s each on 16 vCPUs (AMD EPYC, Intel Xeon).", "screened hybrid single point in our DFT code (108 atoms): 23 s on one H200.", "screened hybrid single point with a search for a lower electronic state in our DFT code, 4 runs (108 atoms): 92 to 105 s each on one H200.", "rev-vdW-DF2 single point in our DFT code (108 atoms): 30 s on 16 vCPUs (AMD EPYC).", "rev-vdW-DF2 relaxation with a search for a lower electronic state in our DFT code, 4 runs (108 atoms): 145 to 201 s each on 16 vCPUs (AMD EPYC).", "r²SCAN+rVV10 spin–orbit single point in our DFT code (108 atoms): 14 s on one H200.", "r²SCAN+rVV10 spin–orbit single point with a search for a lower electronic state in our DFT code, 2 runs (108 atoms): 46 to 51 s each on one H100.", "r²SCAN+rVV10 spin–orbit single point with a search for a lower electronic state in our DFT code, 2 runs (108 atoms): 39 to 64 s each on one H200."]}